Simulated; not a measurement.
{"formula": "Y3SnN2", "space_group": "P6_3/mmc", "property": "optical response and colour of a metal", "method": {"name": "r²SCAN", "program": "dft", "known_error": "In our tests on 21 metals, its reflectance near 633 nm missed the measured one by 4 percentage points in the median, but by 19 to 28 in copper, TiN and AuAl₂, and in an earlier test by 38 in VN."}, "notes": ["The spectrum is that of independent particles, without local fields or spin–orbit coupling. The free electrons' damping isn't calculated, but taken as 0.1 eV. The transitions between bands are smeared by 0.1 eV, and their lifetimes, which would smooth peaks and dips, are left out.", "A reflectance is a flat surface's at normal incidence, and the colour is that of its mirror reflection in daylight. They and ε are means over polarisations. The film is free-standing and has that mean ε, and the sunlight is AM1.5G. The sphere is far smaller than the wavelength, and a value for a range is a mean over photon energy.", "The lowest plasmon is taken as the first energy at which ε₁ rises through zero with an ε₂ under 2, or under 5 if that zero is sharp. The strongest peak of energy loss can lie far higher."], "values": {"unscreened_plasma_energy_of_free_electrons_eV": 3.56, "least_unscreened_plasma_energy_over_polarisations_eV": 1.48, "polarisation_of_plasmon_and_onset": "across c", "lowest_plasmon_eV": 7.77, "interband_onset_eV": null, "reflectance_percent": {"450 nm": 40, "550 nm": 46, "633 nm": 53, "650 nm": 54}, "permittivity_at_633_nm": {"ε1": -3.4, "ε2": 13}, "interband_ε2": {"0.5 eV": 31, "0.75 eV": 27, "1 eV": 22, "1.25 eV": 22, "1.5 eV": 20, "2 eV": 12, "3 eV": 6.2, "5 eV": 7.2}, "plasmonic_quality_−ε1/ε2_at_633_nm": 0.26, "colour_CIELAB": {"L*": 74, "a*": 3, "b*": 9, "C*": 9}, "sunlight_absorbed_by_an_opaque_piece_percent": 48, "daylight_through_a_10_nm_film_percent": 43, "width_of_hyperbolic_range_eV": 0.0, "absorption_of_a_small_sphere_in_water_um2_per_um3": {"400 to 700 nm": 27, "700 to 1350 nm": 6.1}, "mean_interband_ε2_from_800_to_2500_nm": 24}, "structure": {"cell": {"a": 3.516, "c": 20.919}, "sites": [["Y", "2a", 0, 0, 0], ["Y", "4f", "1/3", "2/3", 0.1291], ["Sn", "2b", 0, 0, 0.25], ["N", "4f", "1/3", "2/3", 0.5695]], "relaxed_in": "r²SCAN", "starting_structure": "a calculated one from the Open Quantum Materials Database"}, "ground_state": {"method": "r²SCAN", "program": "dft", "energy_above_hull_meV_per_atom": 51, "magnetic_order": "none"}, "notes_on_the_results": {"notes": ["The free electrons' plasma energy is 3.56 eV (4.2 across c and 1.5 along c). The plasmon is given for light polarised across c, where the crystal conducts best. That polarisation's ε₁ first rises through zero at 3.31 eV, but with an ε₂ of 4.7 that is too damped to count as a plasmon. With such a loss a zero counts only if its width is under a fifth of its energy, and this one's width is 2.54 eV. The lowest zero that is sharp, or has little loss, is the plasmon at 7.77 eV. By axis, the lowest plasmons are: 7.77 eV (a zero at 3.31 eV is too damped) across c and 6.57 eV (a zero at 0.23 eV is too damped) along c.", "Up to 8 eV, the mean ε₂ of the transitions between bands has local peaks of 32 at 0.6 eV, 7.4 at 5.2 eV and 6.0 at 7.1 eV. For light polarised across c, the ε₂ of the transitions between bands is already over 1 at 0.3 eV, the lowest energy that is looked at, so no onset is given. A clear window, in which it stays under 1 just above the plasmon, is looked for only where the plasmon lies under 5 eV.", "At 633 nm, by axis, ε is −5.5 + 12i across c and 0.76 + 14i along c. Depending on the polarisation, it reflects 57% across c and 47% along c, a contrast of 10 points.", "Between 0.5 and 5 eV, a small sphere of it in water absorbs with its most prominent peak at 3.02 eV, where its cross-section for each volume is 41 μm² per μm³ and ε is −1.4 + 5.2i for the polarisation that absorbs most. The sphere's plasmon needs ε₁ near −3.5 and a small ε₂.", "From 0.3 eV, the lowest energy that is looked at, to 1.98 eV, ε₁ is negative for one polarisation and positive for another, and that is the widest of several such stretches. But to count as hyperbolic it has to be larger in size than ε₂ in both, and no such range is 0.05 eV wide. Within that stretch it comes nearest at 0.42 eV, where ε is −57 + 56i across c and 16 + 23i along c."]}, "run_times": {"this_property": ["r²SCAN single point with independent-particle optics (12 atoms, 432 k-points, 155 bands, k·p interpolation between the k-points): 2.0 min on 4 vCPUs (AMD EPYC)."]}}